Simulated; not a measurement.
{"formula": "YSi2", "space_group": "P6/mmm", "property": "dilute substitutional solute", "of": {"solute": "Nb"}, "method": {"name": "r²SCAN supercell, relaxed in a fixed cell and corrected for its strain", "program": "dft", "known_error": "In pure non-magnetic metals, plain r²SCAN missed 22 measured heats of solution by 0.13 eV on average and up to 0.5, 32 changes of volume by 0.6 Å³ and up to 3.8, with transition metals' the worst, and 18 bindings with a vacancy by 0.07 eV and up to 0.2, and all three heats at saturation were 0.3 to 0.7 eV too high; no compound was checked."}, "notes": ["One atom of Nb took the place of one of Si or Y in a supercell of 48 atoms that repeats every 10.7 Å, and the atoms were relaxed in the fixed cell. Each of two unlike sites was calculated.", "No site between the atoms was calculated. Each relaxation kept its starting symmetry, so a lower form with less would have been missed. Zero-point motion and the entropy of vibrations are left out.", "Only the kinds of vacancy beside the solute were calculated, and the host's commonest may be another.", "The remaining notes are on the crystal's structure and ground state.", "A real form can lie above another if it is made at high pressure or temperature. DFT can also misrank two forms, as r²SCAN puts rutile above anatase, and hcp Co above bcc."], "caution": "Some of these results are doubtful; see the notes after them.", "values": {"replaces": "Si", "heat_of_solution_from_its_element_eV": 0.62, "chemical_potential_of_the_replaced_atom_for_that_heat_from_its_element_eV": 0.0, "heat_of_solution_at_saturation_eV": 2.22, "change_of_volume_Å3_per_solute_atom": 11.7, "strongest_binding_with_a_neighbouring_vacancy_eV": -0.01, "that_vacancy_is_of": "Si"}, "structure": {"cell": {"a": 4.066, "c": 4.002}, "sites": [["Y", "1a", 0, 0, 0], ["Si", "2d", "1/3", "2/3", 0.5]], "relaxed_in": "r²SCAN", "starting_structure": "a calculated one from the Materials Project"}, "ground_state": {"method": "r²SCAN", "program": "dft", "energy_above_hull_meV_per_atom": 96, "magnetic_order": "none"}, "notes_on_the_results": {"notes": ["Its heat of solution on Si is 0.62 eV, counted from bcc Nb (space group Im-3m). That is for the growth of the host that favours the solute most, with a chemical potential, counted from the element at 0 K, of 0.00 eV for Si, in equilibrium with solid Y₃Si₅ from our own calculations. It would be 0.89 eV on Y, in the growth that favours each. At saturation the heat on Si is 2.22 eV, with chemical potentials, counted from the elements at 0 K, of −1.61 eV for Nb and 0.00 eV for Si, in equilibrium with solid Y₃Si₅ from our own calculations and solid NbSi₂ from the Materials Project. That heat depends on how stable solid Y₃Si₅ really is, for which only a predicted structure was used. The higher that is, the less dissolves. The host lies 96 meV per atom above its competing phases, which set the chemical potentials. Its own atoms' are on average that much higher, and one element's may be several times that, which would shift the heats.", "Relaxing moves the nearest atoms: 3 Si by 0.06 Å outwards on average. By the cell's stress and the host's bulk modulus, each atom of Nb would swell the crystal by 11.7 Å³, or 61% of a mean atom's volume. For the fixed cell's strain, 0.03 eV has been taken off its energy there. For so large a misfit, larger cells changed the heats by up to 0.2 eV in our tests. The Nb has next to no moment.", "Its binding energy with a vacancy of Si at 2.35 Å is −0.01 eV, which is too little to tell from none. There the Nb, which is on Si, moves 1.17 Å towards the empty site, which is 50% of the way. That is counted from the solute and the vacancy in cells of their own, with every cell corrected for its strain.", "With the vacancy, the cell has a net moment of 0.7 μB, which the real crystal may lack, and the binding energy is that of this magnetic state.", "The remaining notes are on the crystal's structure and ground state.", "Another structure of this formula, one from the Materials Project in space group I4_1/amd, lies 17 meV per atom below the crystal."]}, "run_times": {"this_property": ["Choice of a supercell: 3 s on 16 vCPUs (AMD EPYC).", "r²SCAN single point, 3 runs (3 atoms, 3,072 k-points): 8 to 15 s each on 4 vCPUs (AMD EPYC), summing to 38 s.", "r²SCAN single point, 8 runs: from 22 s (48 atoms, 16 k-points, spin-polarised) to 6.3 min (47 atoms, 192 k-points, spin-polarised) on 16 vCPUs (AMD EPYC), summing to 15 min.", "r²SCAN relaxation in a fixed cell, 9 runs (16 k-points): from 18 s (48 atoms, 6 steps) to 61 s (47 atoms, spin-polarised, 5 steps) on 16 vCPUs (AMD EPYC), summing to 4.9 min.", "Together these used 5.3 vCPU-hours.", "Its runs, timed or not, include those on the perfect crystal, but not any shared ones behind its elements' energies and its competing phases."]}}